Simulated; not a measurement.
{"formula": "Cs3PtO2", "space_group": "Pnnm", "property": "orbital make-up of the electronic states", "method": {"name": "r²SCAN+rVV10, with Löwdin's projections of the states", "program": "our DFT code", "known_error": "In our tests on 61 crystals, our DFT code and VASP agreed within 0.05 eV on a centre and 1 point on a share nine times in ten, but another choice of orbitals often changes a share by 10 to 60% of itself, and typically moves a centre by 0.1 eV, or by 0.3 for an early metal's d and 0.7 for a metal's p."}, "notes": ["Our DFT code projects the states on free atoms' orbitals, made orthogonal by Löwdin's method, and our own script averages over energy, so counts and shares are approximate.", "The values leave out spin–orbit coupling.", "The remaining notes are on the crystal's structure and ground state.", "Without a U, the gap in r²SCAN+rVV10 of a compound with moments on an open d shell can be several times too narrow.", "The magnetic orders were compared without spin–orbit coupling, which is strong on Pt, and can change which is lowest.", "r²SCAN+rVV10 can choose the wrong magnetic order, or give one to a crystal that really has none."], "caution": "The crystal's structure or ground state is in some doubt; see the notes after the results.", "structure": {"cell": {"a": 6.224, "b": 11.477, "c": 4.733}, "sites": [["Cs", "2a", 0, 0, 0], ["Cs", "4g", 0.4173, 0.2291, 0], ["Pt", "2c", 0, 0.5, 0], ["O", "4g", 0.2373, 0.609, 0]], "relaxed_in": "r²SCAN+rVV10", "starting_structure": "a calculated one from the Open Quantum Materials Database"}, "values": {"filled_shells": null, "shares_of_the_band_edges_percent": null}, "ground_state": {"method": "r²SCAN+rVV10", "program": "our DFT code", "energy_above_hull_meV_per_atom": 0, "magnetic_order": "antiferromagnetic", "kind_of_order_is_decided_in_this_method": false}, "notes_on_the_results": {"notes": ["A run for this analysis departs from the ground state's: the bands overlap by at least 0.11 eV where they had a gap of 0.25, though this report still divides filled states from empty ones at the valence-band top. So one of the two isn't converged, or they are in different states. For that reason its figures, which follow, don't count as the crystal's values. Filled states per atom, of the shells that this analysis covers, with their centre, and in brackets their mean energies around the 10% and the 90% mark: Cs 5p, 5.9 electrons at −9.94 eV (−10.73 to −9.24); Pt 5d, 8.9 electrons at −2.76 eV (−5.16 to −0.54); O 2p, 5.3 electrons at −3.47 eV (−5.89 to −0.92). Energies are from the valence-band top, and states are counted down to −12 eV, or −17 for Cs 5p. A shell may have gaps between its marks, and a little weight in a distant band can pull either one far out.", "A run for this analysis departs from the ground state's: the bands overlap by at least 0.11 eV where they had a gap of 0.25, though this report still divides filled states from empty ones at the valence-band top. So one of the two isn't converged, or they are in different states. For that reason its figures, which follow, don't count as the crystal's values. States within 0.3 eV of the valence-band top: 50% Pt 5d, 43% O 2p and 7% in other orbitals. The highest filled state itself is 49% Pt 5d, 45% O 2p and 6% in other orbitals. States within 0.3 eV of the conduction-band bottom: 49% Pt 5d, 46% O 2p and 5% in other orbitals. The lowest empty state itself is 50% Pt 5d, 42% O 2p and 8% in other orbitals. The analysis covers only Pt 5d and O 2p, so any other shell, such as the s of Cs and Pt, counts among the other orbitals, however large its part.", "The remaining notes are on the crystal's structure and ground state.", "The magnetic order is undecided, since the lowest states are too close to rank with confidence.", "The gap depends on the order: in r²SCAN+rVV10 and on the same k-points, another state, with a net moment of 1.0 μB per formula unit, has a gap that is 0.15 eV narrower."]}, "run_times": {"this_property": ["Our DFT code, r²SCAN+rVV10 single point with density of states, 2 runs (24 atoms, 320-point k-mesh for the density of states, spin-polarised): 1.7 min (48 k-points) and 1.9 min (144 k-points) on 16 vCPUs (AMD EPYC)."]}}